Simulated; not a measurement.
{"formula": "MgZnNi4O8", "space_group": "C2/m", "property": "orbital make-up of the electronic states", "method": {"name": "r²SCAN+U (U = 2.4 eV on Ni), with Löwdin's projections of the states", "program": "our DFT code", "known_error": "In our tests on eleven compounds of Cr to Ni, VASP's U, which acts on other orbitals than our DFT code's, gave the d states 1 to 9 points more of the valence edge, in one made the lowest empty state another band's, and moved the d states' centre up by up to 0.4 eV and the anion's p down by up to 0.6 in the five where those were compared, while another choice of orbitals often changes a share by 10 to 60% of itself."}, "notes": ["Our DFT code projects the states on free atoms' orbitals, made orthogonal by Löwdin's method, and our own script averages over energy, so counts and shares are approximate.", "A shell's centre is the mean energy of the middle 80% of its filled states, over all its element's atoms, and its marks are the means around their 10% and 90% points. Its count includes its share of the bonds, so a formally empty shell has one too.", "What a shell has below the lowest energy that is counted, as in the 2s bands of N, O and F, is left out, so its count can be short.", "In our tests against measurement (in arXiv:1505.05245 and arXiv:2007.11150), r²SCAN put the d states of Zn and Cd 1.6 to 3.2 eV too high.", "Energies are from the valence-band top, and states are counted down to −12 eV, or −17 for Zn 3d. A shell may have gaps between its marks, so its centre is a mean and needn't be a level. Weight in a distant band can pull a mark far out, and the centre too.", "The U lowers the filled states of the shell that it acts on and raises the empty ones, so these figures depend on its size.", "The shares of the highest filled and the lowest empty state are means over any states that are degenerate with them. Those within 0.3 eV can differ, since a flatter band nearby can outweigh that state.", "The rest of the states lies in shells that aren't named, such as most elements' outer s, or in no orbital, as between the atoms. Most metals' empty p shells aren't projected on, so their neighbours' counts and shares take in part of that weight.", "The remaining notes are on the crystal's structure and ground state.", "In our tests on oxides of divalent Mn or Ni, the gap in r²SCAN with a U was mostly too narrow, by up to 1.8 eV.", "r²SCAN+U can choose the wrong magnetic order, or give one to a crystal that really has none."], "values": {"filled_shells": {"Zn 3d": {"electrons_per_atom": 9.9, "centre_eV": -4.84, "lower_mark_eV": -6.1, "upper_mark_eV": -2.7}, "Ni 3d": {"electrons_per_atom": 8.1, "centre_eV": -3.58, "lower_mark_eV": -6.2, "upper_mark_eV": -1.4}, "O 2p": {"electrons_per_atom": 5.1, "centre_eV": -3.61, "lower_mark_eV": -6.3, "upper_mark_eV": -1.2}}, "shares_within_0.3_eV_of_the_valence_band_top_percent": {"O 2p": 68, "Ni 3d": 21, "Zn 3d": 9, "the rest": 2}, "shares_within_0.3_eV_of_the_conduction_band_bottom_percent": {"Ni 3d": 51, "O 2p": 43, "the rest": 5}, "shares_of_the_highest_filled_state_percent": {"O 2p": 70, "Ni 3d": 20, "Zn 3d": 9, "the rest": 2}, "shares_of_the_lowest_empty_state_percent": {"Ni 3d": 56, "O 2p": 35, "the rest": 9}}, "structure": {"cell": {"a": 10.135, "b": 5.729, "c": 5.957, "beta": 125.31}, "sites": [["Mg", "2a", 0, 0, 0], ["Zn", "2b", 0, 0.5, 0], ["Ni", "2c", 0, 0, 0.5], ["Ni", "2d", 0, 0.5, 0.5], ["Ni", "4f", 0.25, 0.25, 0.5], ["O", "4i", 0.247, 0, 0.702], ["O", "4i", 0.2517, 0, 0.2954], ["O", "8j", 0.0242, 0.2489, 0.2744]], "relaxed_in": "r²SCAN+U (U = 2.4 eV on Ni)", "starting_structure": "a calculated one from the Materials Project"}, "ground_state": {"method": "r²SCAN+U", "program": "our DFT code", "energy_above_hull_meV_per_atom": 41, "magnetic_order": "antiferromagnetic"}, "run_times": {"this_property": ["Our DFT code, r²SCAN+U single point with density of states (28 atoms, 108 k-points, 864-point k-mesh for the density of states, spin-polarised): 3.4 min on 16 vCPUs (AMD EPYC)."]}}